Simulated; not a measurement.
{"formula": "TiTaMnRh", "space_group": "P4mm", "property": "orbital make-up of the electronic states", "method": {"name": "r²SCAN, with Löwdin's projections of the states", "program": "our DFT code", "known_error": "In our tests on 61 crystals, our DFT code and VASP agreed within 0.05 eV on a centre and 1 point on a share nine times in ten, but another choice of orbitals often changes a share by 10 to 60% of itself, and typically moves a centre by 0.1 eV, or by 0.3 for an early metal's d and 0.7 for a metal's p."}, "notes": ["Our DFT code projects the states on free atoms' orbitals, made orthogonal by Löwdin's method, and our own script averages over energy, so counts and shares are approximate.", "A shell's centre is the mean energy of the middle 80% of its filled states, over all its element's atoms, and its marks are the means around their 10% and 90% points. Its count includes its share of the bonds, so a formally empty shell has one too.", "Energies are from the Fermi level, and states are counted down to −12 eV, or −17 for Ti 3d and Ta 5d. A shell may have gaps between its marks, so its centre is a mean and needn't be a level. Weight in a distant band can pull a mark far out, and the centre too.", "Densities of states are of both spins, and are converged to about 5%, except beside narrow peaks and in dips. Those at the Fermi level are averaged over about 0.1 eV, so beside a steep edge they take in its tail.", "The rest of the states lies in shells that aren't named, such as most elements' outer s, or in no orbital, as between the atoms. Most metals' empty p shells aren't projected on, so their neighbours' counts and shares take in part of that weight.", "These states are calculated without spin–orbit coupling, which would split Ta 5d."], "values": {"filled_shells": {"Ti 3d": {"electrons_per_atom": 2.8, "centre_eV": -2.63, "lower_mark_eV": -4.7, "upper_mark_eV": -0.8}, "Ta 5d": {"electrons_per_atom": 3.9, "centre_eV": -3.31, "lower_mark_eV": -5.3, "upper_mark_eV": -1.0}, "Mn 3d": {"electrons_per_atom": 6.0, "centre_eV": -2.17, "lower_mark_eV": -3.8, "upper_mark_eV": -1.2}, "Rh 4d": {"electrons_per_atom": 8.3, "centre_eV": -3.78, "lower_mark_eV": -5.3, "upper_mark_eV": -1.9}}, "states_at_the_fermi_level_per_eV_per_atom": 0.77, "mean_states_per_eV_per_atom_in_ranges_from_the_fermi_level": {"−1.5 to 0 eV": 0.54, "−0.3 to 0 eV": 0.58, "0 to 0.3 eV": 0.84, "0 to 1.5 eV": 1.5}, "shares_at_the_fermi_level_percent": {"Rh 4d": 27, "Ta 5d": 26, "Ti 3d": 23, "Mn 3d": 13, "the rest": 11}, "states_at_the_fermi_level_per_eV_per_atom_of_its_element": {"Ti 3d": 0.72, "Ta 5d": 0.78, "Mn 3d": 0.41, "Rh 4d": 0.81}}, "structure": {"cell": {"a": 3.045, "c": 6.206}, "sites": [["Ti", "1a", 0, 0, 0], ["Ta", "1a", 0, 0, 0.468], ["Mn", "1b", 0.5, 0.5, 0.2306], ["Rh", "1b", 0.5, 0.5, 0.7427]], "relaxed_in": "r²SCAN", "starting_structure": "a calculated one from the Alexandria database"}, "ground_state": {"method": "r²SCAN", "program": "our DFT code", "energy_above_hull_meV_per_atom": 73, "magnetic_order": "none"}, "notes_on_the_results": {"notes": ["Within 1.5 eV of the Fermi level the density of states, per eV and atom and averaged over about 0.1 eV, is highest (2.05) at +1.15 eV. Within 1.5 eV of the Fermi level it is lowest (0.17) at −0.65 eV."]}, "run_times": {"this_property": ["Our DFT code, r²SCAN single point with density of states (4 atoms, 864 k-points, 5,324-point k-mesh for the density of states): 33 s on 4 vCPUs (AMD EPYC)."]}}